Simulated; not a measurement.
{"formula": "ZnGeP2", "space_group": "I-42d", "property": "the optical frequencies, with the atoms that move in each", "method": {"name": "lattice dynamics at Γ, starting from the crystal as relaxed in PBE", "program": "our DFT code", "run_in": "PBE", "as_run": ["Our DFT code calculated the vibrations at Γ by perturbation theory in PBE, for the relaxed crystal."], "in_general": "The harmonic frequencies at the zone centre of the primitive cell are calculated in the ground state's own method and magnetic order, for a metal or an insulator. They leave out the longitudinal shift, anharmonicity and the rest of the zone, so they can't show that a crystal is stable. Against 15 or more crystals' measurements, r²SCAN's and HSE06's highest frequency was typically 2 or 3% off, more if soft. Our DFT code gives the force constants, or VASP the forces on displaced atoms, from which our own scripts take them. The scripts impose the crystal's symmetry and the acoustic sum rule, and find the modes."}, "notes": ["Our DFT code calculated the vibrations at Γ by perturbation theory in PBE, for the relaxed crystal."], "values": {"lowest_optical_vibration_at_Γ_in_cm⁻¹": 95, "highest_vibration_at_Γ_without_the_longitudinal_shift_in_cm⁻¹": 373}, "structure": {"cell": {"a": 5.5, "c": 10.842}, "sites": [["Zn", "4a", 0, 0, 0], ["Ge", "4b", 0, 0, 0.5], ["P", "8d", 0.2534, 0.25, 0.125]], "relaxed_in": "PBE", "starting_structure": "a measured one from the Crystallography Open Database"}, "notes_on_the_results": {"notes": ["Optical vibrations at Γ in cm⁻¹, each with the element that has the largest share of its kinetic energy: 95 (×2, 62% Zn), 116 (49% Zn), 118 (65% Zn), 136 (×2, 53% Ge), 194 (×2, 53% Zn), 234 (66% Ge), 306 (100% P), 309 (100% P), 314 (×2, 81% P), 326 (74% P), 342 (100% P), 346 (×2, 73% P), 357 (×2, 73% P), 364 (86% P), 373 (82% P). In a polar crystal these are the transverse frequencies.", "Each element's frequency in cm⁻¹, if one of its atoms moved in every primitive cell, all in step, with the other atoms held, as a root mean square over sites and directions: Zn 167, Ge 212 and P 310. The root mean square of all the frequencies at Γ, with the three acoustic ones as zero, is 257 cm⁻¹."]}, "run_times": {"this_calculation": ["Our DFT code, PBE DFPT Γ-point phonons with their ground state (8 atoms, 147 k-points): 2.0 min on 16 vCPUs (Intel Xeon)."]}}